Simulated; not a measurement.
{"material": "amorphous SiO₂/largely crystalline HfO₂ with an oxide layer of 50% Ba and 50% Te", "family": "dipole layers between amorphous silica and largely crystalline hafnia", "design": {"dopant": "Te", "codopant": "Ba", "share": 50}, "added_cations_1e14_per_cm2": {"Ba": 3.63, "Te": 3.63}, "method": "Learned potentials made this structure. NEP89 quenched the two films, and PET-MAD relaxed them, and then, with every mass set to 25 u, melted the middle of the stack at 5000 K, held it at 3200 K for 4.5 ps, cooled it to 1400 K in 9 ps and then to 100 K, and relaxed it. r²SCAN at 500 eV (PAW, Γ point, dipole correction) then relaxed it for up to 12 steps, towards 0.12 eV/Å. Atoms tagged 0 stayed where the potentials put them, and those tagged 2 moved as one body. The undoped stacks' and crystalline oxides' values were calculated beforehand in the DFT code, with the same PAW files. A threshold shift is the vacuum step of a blank, which is the same stack with a layer of HfO₂, less this stack's.", "check_against_measurements": "This method missed its check: for six elements, differences between mean shifts were 0.32 V off, where 0.25 was allowed and predicting no change gives 0.44. That supports a large change's direction, and not its size. The other quantities are unchecked. No measured shift was compared for Ba. No measured shift was compared for Te.", "limits": "There is no silicon channel, gate metal or fixed charge, and the layer was put at the interface by hand. The potentials have no explicit long-range electrostatics. PET-MAD's energies favour large dipoles more than r²SCAN's do, so it probably exaggerates differences between layers. The slab's free faces can set its gap. The melt's height is fixed by an assumed volume for each oxide, which the added thickness mostly repeats.", "note": "This is one small glass. Its step scatters from glass to glass by 0.6 to 1.2 V, depending on the layer, so only the mean of many is a prediction. A state's shares are as the DFT code divides it among the atoms, and another division would give other shares.", "zero_of_the_shifts": "The blank only adds HfO₂ to HfO₂, which should shift nothing, yet its vacuum step lies 0.26 ± 0.05 V from that of the stack with no layer, for an unknown cause. So the zero of these shifts is unsure by about that much, and those from the blank were mostly more negative than the measured ones.", "threshold_shift_of_all_cells_V": {"mean": -1.042, "standard_error": 0.08, "cells": 127, "mean_from_the_stack_with_no_layer": -0.766}, "r2SCAN": {"vacuum_step_hafnia_less_silica_eV": 0.375, "slab_gap_eV": 3.38, "highest_filled_state_shares": {"O": 0.92, "Si": 0.0, "Hf": 0.04, "Te": 0.04, "Ba": 0.0}, "lowest_empty_state_shares": {"O": 0.53, "Si": 0.09, "Hf": 0.02, "Te": 0.33, "Ba": 0.02}, "threshold_shift_V": -1.837, "largest_force_left_eV_per_angstrom": 0.092, "dopants": {"Ba": {"effective_coordination_number": 5.33, "oxygen_bond_angstrom": 2.719, "share_of_its_oxygens_on_Si": 0.62, "share_of_its_oxygens_on_Hf": 0.52}, "Te": {"effective_coordination_number": 3.34, "oxygen_bond_angstrom": 1.918, "share_of_its_oxygens_on_Si": 0.36, "share_of_its_oxygens_on_Hf": 0.57}}, "Si_O_Si_bridges": 41, "oxygens_on_one_Si": 14, "O_O_bonds": 0}, "structure_from_the_learned_potentials": {"cell_angstrom": [10.5, 10.5, 30.0], "elements": "O Si O O O O O O O O O O O Si Si Si O O Si Si O O O O Si Si O Si Si O Si O Si O O O O Si O Si Si O O O Si O O O O O Si O O O O O O O Si O Si O Si O O Si Si Si Si O O O Hf O O Hf Hf O O O O O O O O O O O O Hf O O O Hf O Hf O O O O O O Hf O Hf O O Hf Hf Hf O O Hf O O O Hf Hf O O O O Hf O Hf Hf O Hf O Hf O Hf O O Hf Hf O O O Hf O O O Hf O O O Te O Ba O Ba O O O Ba Ba Te O O Te O O Te", "tags": "01100111000100001100110111110001100100111000001010010110000111100011001111121122222111212221111211212221112211212222112211212122112221122211121211111111111111111111", "positions_angstrom": [[9.02, 7.674, 6.208], [7.737, 7.825, 12.316], [3.052, 7.148, 11.043], [6.569, 7.898, 8.818], [5.704, 0.952, 7.86], [3.584, 9.531, 12.373], [6.974, 6.372, 12.51], [2.47, 1.936, 9.601], [7.184, 9.766, 6.27], [5.627, 4.313, 5.642], [6.888, 3.154, 7.526], [1.257, 3.458, 11.459], [9.786, 10.264, 6.168], [10.114, 6.482, 6.546], [3.222, 9.884, 6.488], [6.782, 3.162, 5.898], [0.832, 4.288, 15.87], [1.858, 6.008, 14.072], [4.653, 4.762, 6.908], [9.652, 3.538, 6.182], [5.54, 5.956, 10.423], [9.398, 2.695, 14.872], [3.261, 10.345, 8.04], [5.777, 2.656, 9.897], [5.689, 5.545, 11.987], [2.25, 6.254, 9.968], [1.287, 0.63, 12.722], [0.999, 5.864, 15.482], [9.175, 4.836, 8.804], [6.327, 1.685, 5.408], [5.993, 0.391, 6.336], [7.256, 10.283, 10.211], [2.053, 9.87, 12.077], [0.166, 2.249, 6.041], [3.303, 5.57, 6.483], [9.98, 4.751, 12.852], [5.41, 5.811, 7.873], [2.508, 6.942, 6.9], [8.348, 0.648, 12.465], [5.394, 2.628, 11.459], [7.698, 8.851, 9.527], [2.224, 7.022, 8.492], [3.272, 8.268, 6.408], [9.987, 6.098, 8.138], [8.67, 9.215, 6.698], [1.891, 0.118, 5.867], [8.296, 7.946, 10.732], [4.352, 3.371, 7.744], [4.319, 1.785, 15.933], [10.084, 5.055, 5.736], [0.534, 0.724, 6.57], [9.617, 4.169, 10.234], [1.067, 7.062, 6.188], [1.77, 10.022, 10.388], [2.804, 4.689, 9.785], [8.748, 9.251, 8.32], [8.274, 3.358, 5.326], [9.363, 3.619, 7.766], [5.638, 2.512, 8.333], [3.785, 2.88, 11.616], [6.999, 0.047, 11.868], [4.354, 5.737, 12.834], [0.159, 4.701, 11.389], [4.597, 10.316, 5.768], [0.81, 0.624, 8.2], [6.348, 6.304, 9.073], [2.62, 3.254, 10.545], [0.98, 7.623, 17.754], [2.168, 0.381, 9.09], [7.698, 5.417, 9.068], [6.617, 9.06, 12.416], [0.802, 6.018, 10.726], [9.49, 4.516, 20.024], [1.148, 1.871, 17.106], [1.347, 8.473, 12.665], [2.139, 0.86, 24.241], [0.536, 0.34, 18.363], [8.002, 6.106, 20.042], [3.888, 7.258, 24.672], [3.888, 10.065, 24.613], [7.387, 10.067, 24.621], [7.39, 2.009, 24.671], [3.889, 4.816, 24.618], [5.438, 3.965, 19.526], [0.037, 3.19, 21.11], [2.016, 7.641, 19.011], [9.129, 4.863, 22.665], [1.831, 6.694, 16.677], [9.138, 7.584, 22.857], [9.138, 0.862, 24.243], [5.637, 10.111, 22.66], [8.069, 8.265, 16.715], [9.285, 4.528, 17.943], [5.828, 9.636, 20.483], [0.507, 8.44, 21.088], [2.139, 6.11, 24.245], [9.613, 2.062, 18.898], [9.289, 9.658, 19.086], [9.128, 10.111, 22.659], [0.699, 0.657, 20.456], [7.387, 4.818, 24.626], [5.638, 4.862, 22.664], [5.64, 0.861, 24.245], [6.236, 10.197, 18.579], [6.075, 5.979, 19.495], [5.431, 7.84, 19.505], [3.888, 2.006, 24.671], [0.39, 3.447, 23.145], [7.919, 10.01, 17.523], [1.8, 6.619, 20.7], [2.136, 4.858, 22.663], [5.822, 1.201, 12.064], [3.891, 8.696, 23.142], [2.14, 2.332, 22.854], [5.639, 7.583, 22.86], [2.136, 10.107, 22.658], [2.799, 0.582, 20.724], [9.35, 1.46, 20.827], [0.386, 10.066, 24.611], [0.39, 7.258, 24.671], [3.818, 9.27, 21.048], [9.355, 0.71, 16.771], [0.389, 8.695, 23.141], [4.816, 1.045, 20.27], [7.389, 3.452, 23.148], [9.252, 7.872, 20.29], [7.39, 7.26, 24.674], [3.89, 3.447, 23.145], [7.513, 8.617, 21.073], [6.362, 2.16, 19.61], [0.39, 2.007, 24.67], [9.137, 6.112, 24.248], [5.641, 2.334, 22.859], [7.435, 0.782, 20.661], [8.514, 6.306, 16.916], [5.64, 6.111, 24.249], [9.139, 2.335, 22.857], [0.388, 4.816, 24.616], [2.542, 0.158, 18.833], [9.963, 2.829, 16.931], [3.166, 2.89, 20.8], [2.139, 7.581, 22.856], [6.805, 2.198, 17.607], [7.388, 8.701, 23.145], [3.747, 5.72, 20.212], [10.084, 6.636, 15.587], [6.633, 5.982, 17.646], [3.061, 7.419, 13.015], [6.093, 3.933, 12.118], [9.966, 1.218, 10.776], [8.887, 7.911, 13.34], [2.248, 2.564, 14.524], [7.864, 3.282, 20.681], [0.909, 9.143, 17.168], [7.977, 5.018, 15.304], [4.036, 8.976, 17.592], [10.03, 9.476, 14.63], [8.445, 3.964, 13.868], [6.605, 0.047, 15.866], [10.003, 7.132, 18.304], [3.22, 4.073, 19.335], [1.438, 4.869, 19.57], [10.373, 6.148, 20.82], [6.162, 1.858, 15.831]]}, "structure_after_r2SCAN": {"cell_angstrom": [10.5, 10.5, 30.0], "elements": "O Si O O O O O O O O O O O Si Si Si O O Si Si O O O O Si Si O Si Si O Si O Si O O O O Si O Si Si O O O Si O O O O O Si O O O O O O O Si O Si O Si O O Si Si Si Si O O O Hf O O Hf Hf O O O O O O O O O O O O Hf O O O Hf O Hf O O O O O O Hf O Hf O O Hf Hf Hf O O Hf O O O Hf Hf O O O O Hf O Hf Hf O Hf O Hf O Hf O O Hf Hf O O O Hf O O O Hf O O O Te O Ba O Ba O O O Ba Ba Te O O Te O O Te", "tags": "01100111000100001100110111110001100100111000001010010110000111100011001111121122222111212221111211212221112211212222112211212122112221122211121211111111111111111111", "positions_angstrom": [[9.02, 7.674, 6.208], [7.838, 7.829, 12.295], [3.227, 7.186, 10.968], [6.569, 7.898, 8.818], [5.704, 0.952, 7.86], [3.837, 9.879, 12.126], [7.106, 6.353, 12.46], [2.502, 1.949, 9.587], [7.184, 9.766, 6.27], [5.627, 4.313, 5.642], [6.888, 3.154, 7.526], [1.338, 3.545, 11.408], [9.786, 10.264, 6.168], [10.114, 6.482, 6.546], [3.222, 9.884, 6.488], [6.782, 3.162, 5.898], [1.433, 4.478, 15.441], [2.091, 6.218, 13.599], [4.653, 4.762, 6.908], [9.652, 3.538, 6.182], [5.583, 5.926, 10.424], [9.672, 3.056, 14.719], [3.261, 10.345, 8.04], [5.841, 2.646, 9.886], [5.81, 5.526, 11.977], [2.375, 6.278, 9.949], [1.465, 0.783, 12.652], [1.466, 6.066, 15.135], [9.175, 4.836, 8.804], [6.327, 1.685, 5.408], [5.993, 0.391, 6.336], [7.202, 10.259, 10.195], [2.28, 10.052, 12.007], [0.166, 2.249, 6.041], [3.303, 5.57, 6.483], [10.165, 5.047, 12.781], [5.41, 5.811, 7.873], [2.508, 6.942, 6.9], [8.448, 0.549, 12.402], [5.481, 2.62, 11.453], [7.699, 8.856, 9.522], [2.224, 7.022, 8.492], [3.272, 8.268, 6.408], [9.987, 6.098, 8.138], [8.67, 9.215, 6.698], [1.891, 0.118, 5.867], [8.336, 7.949, 10.696], [4.352, 3.371, 7.744], [5.135, 1.638, 15.776], [10.084, 5.055, 5.736], [0.534, 0.724, 6.57], [9.684, 4.249, 10.236], [1.067, 7.062, 6.188], [1.757, 10.038, 10.369], [2.924, 4.709, 9.764], [8.748, 9.251, 8.32], [8.274, 3.358, 5.326], [9.363, 3.619, 7.766], [5.638, 2.512, 8.333], [3.869, 2.883, 11.582], [7.054, 0.012, 11.856], [4.496, 5.767, 12.83], [0.278, 4.817, 11.336], [4.597, 10.316, 5.768], [0.81, 0.624, 8.2], [6.348, 6.304, 9.073], [2.693, 3.274, 10.521], [1.891, 7.963, 17.279], [2.168, 0.381, 9.09], [7.698, 5.417, 9.068], [6.684, 9.026, 12.425], [0.918, 6.105, 10.642], [10.426, 4.934, 19.671], [1.953, 2.253, 16.746], [1.678, 8.636, 12.642], [3.154, 1.311, 23.763], [1.486, 0.66, 17.924], [8.954, 6.579, 19.365], [4.903, 7.71, 24.195], [4.903, 10.517, 24.136], [8.402, 10.519, 24.144], [8.405, 2.46, 24.194], [4.904, 5.267, 24.141], [6.298, 4.313, 19.175], [1.017, 3.591, 20.624], [3.033, 7.969, 18.436], [10.144, 5.314, 22.187], [2.481, 6.941, 16.119], [10.152, 8.035, 22.38], [10.153, 1.313, 23.766], [6.652, 10.562, 22.182], [8.828, 8.625, 16.674], [10.114, 4.84, 17.619], [6.76, 10.059, 20.076], [1.545, 8.856, 20.585], [3.154, 6.562, 23.768], [10.403, 2.353, 18.495], [10.27, 10.07, 18.752], [10.142, 10.562, 22.182], [1.659, 1.065, 19.995], [8.401, 5.27, 24.149], [6.652, 5.314, 22.187], [6.655, 1.312, 23.767], [7.066, 10.744, 18.201], [6.884, 6.397, 19.256], [6.377, 8.284, 19.107], [4.903, 2.458, 24.194], [1.404, 3.898, 22.668], [8.825, 10.434, 17.316], [2.776, 7.058, 20.204], [3.151, 5.309, 22.185], [5.956, 1.235, 12.094], [4.905, 9.147, 22.665], [3.154, 2.783, 22.376], [6.654, 8.035, 22.382], [3.151, 10.558, 22.18], [3.74, 1.006, 20.227], [10.319, 1.82, 20.42], [1.401, 10.517, 24.133], [1.404, 7.71, 24.194], [4.78, 9.672, 20.595], [10.264, 0.986, 16.385], [1.404, 9.147, 22.664], [5.764, 1.498, 19.953], [8.404, 3.903, 22.671], [10.237, 8.284, 19.867], [8.405, 7.711, 24.196], [4.904, 3.898, 22.667], [8.482, 9.026, 20.608], [7.29, 2.553, 19.217], [1.405, 2.458, 24.193], [10.152, 6.564, 23.771], [6.656, 2.785, 22.382], [8.4, 1.189, 20.233], [9.177, 6.628, 16.893], [6.655, 6.563, 23.772], [10.154, 2.786, 22.38], [1.402, 5.268, 24.139], [3.496, 0.495, 18.358], [10.661, 3.124, 16.589], [3.924, 3.22, 20.122], [3.154, 8.032, 22.378], [7.714, 2.568, 17.156], [8.403, 9.152, 22.668], [4.696, 6.112, 19.771], [10.57, 6.813, 15.35], [7.218, 6.33, 17.388], [3.328, 7.522, 12.889], [6.186, 3.918, 12.109], [10.092, 1.342, 10.887], [9.022, 7.895, 13.271], [2.972, 2.534, 14.429], [8.772, 3.743, 20.327], [1.815, 9.48, 16.684], [8.368, 5.438, 15.278], [5.059, 9.355, 17.082], [10.302, 9.553, 14.396], [8.666, 4.37, 13.85], [7.605, 0.297, 15.514], [10.959, 7.53, 17.943], [4.146, 4.498, 18.79], [2.408, 5.322, 19.067], [11.348, 6.563, 20.404], [6.92, 2.021, 15.495]]}, "run_times": ["melt and quench of 2 cells with the learned potential PET-MAD, 64 runs (164 atoms): 2,436 to 5,922 s each on 4 vCPUs (AMD EPYC, Intel Xeon).", "r²SCAN relaxation, 127 runs (164 atoms): 134 to 1,048 s each on 16 vCPUs (AMD EPYC, Intel Xeon).", "HSE06 single point, 4 runs (164 atoms): 400 to 877 s each on 16 vCPUs (AMD EPYC, Intel Xeon)."]}